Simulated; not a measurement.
{"formula": "CsCuZrSeS2", "space_group": "Cmcm", "property": "spin–orbit splittings at the band edges", "method": {"name": "r²SCAN with spin–orbit coupling", "program": "dft", "known_error": "In our tests on 11 semiconductors with no atom heavier than tellurium, r²SCAN's split-off energies were typically 5% under the measured ones (in Carrier and Wei, arXiv:cond-mat/0403409), while its gaps are usually too narrow, and its spin splittings have had only one test against measurement (Sakano et al., arXiv:1205.3005)."}, "notes": ["The bands, and so the gap, were made self-consistent with spin–orbit coupling, with no atom moved.", "The crystal has an inversion, which with time reversal keeps every level twofold, so no band's spins are split.", "The remaining notes are on the crystal's structure and ground state.", "r²SCAN+rVV10 puts Cu's and Ag's filled d levels too high, so such a compound's gap is typically 0.6 to 1.1 eV too narrow, and can close."], "structure": {"cell": {"a": 3.8, "b": 15.646, "c": 10.04}, "sites": [["Cs", "4c", 0, 0.248, 0.25], ["Cu", "4c", 0, 0.5338, 0.25], ["Zr", "4a", 0, 0, 0], ["Se", "4c", 0, 0.9359, 0.25], ["S", "8f", 0, 0.3922, 0.5552]], "relaxed_in": "r²SCAN+rVV10", "starting_structure": "a calculated one from the Open Quantum Materials Database"}, "values": {"r²SCAN_gap_without_the_coupling_eV": 0.65, "r²SCAN_gap_with_the_coupling_eV": 0.64, "valence_top_at": "Γ", "conduction_bottom_at": "Γ", "valence_spin_splitting_meV": 0, "valence_spin_splitting_coefficient_α_eV_Å": 0, "conduction_spin_splitting_meV": 0, "conduction_spin_splitting_coefficient_α_eV_Å": 0}, "ground_state": {"method": "r²SCAN+rVV10", "program": "dft", "energy_above_hull_meV_per_atom": 15, "magnetic_order": "none"}, "notes_on_the_results": {"notes": ["Without the coupling, neither edge is a threefold level that lies clear of the other bands, so no split-off energy is given."]}, "run_times": {"this_property": ["r²SCAN single point, 2 runs (12 atoms): 9 s (144 k-points) and 13 s (48 k-points) on 4 vCPUs.", "r²SCAN single point with band energies (12 atoms, 80 k-points, bands at 99 k-points): 21 s on 16 vCPUs (Intel Xeon).", "r²SCAN single point with band energies (12 atoms, 80 k-points, bands at 4 k-points): 17 s on 4 vCPUs (Intel Xeon).", "r²SCAN+SOC single point with band energies (12 atoms, 81 k-points, with a search for the band edges over many further k-points): 14 s on 16 vCPUs (Intel Xeon).", "Together these used 12 vCPU-minutes."]}}